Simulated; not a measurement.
{"formula": "Sr7Ir4O19", "space_group": "P-1", "property": "vacancy", "of": {"defect": "Sr vacancy", "charge": 0}, "method": {"name": "r²SCAN supercell, relaxed in a fixed cell", "program": "dft", "known_error": "In 25 pure metals the vacancy's energy was 0.3 eV from the measured one on average and up to 1.1 eV off, and five vacancies other than O's in compounds with a gap were 0.2 to 1.1 eV too low; no alloy or metallic compound was checked, and of magnetic compounds only two oxides, whose O vacancies were 0.3 and 0.9 eV too high."}, "notes": ["Only the neutral defect was calculated, though in a crystal with a gap a charged one may cost less.", "An element's sites are numbered in the order in which the structure lists them.", "The values leave out spin–orbit coupling.", "The remaining notes are on the crystal's structure and ground state.", "With spin–orbit coupling a gap in r²SCAN is usually too narrow, so it needn't be nearer the real one than the gap without.", "The magnetic orders were compared without spin–orbit coupling, which is strong on Ir, and can change which is lowest.", "r²SCAN can choose the wrong magnetic order, or give one to a crystal that really has none."], "caution": "The crystal's structure or ground state is in some doubt; see the notes after the results.", "structure": {"cell": {"a": 5.528, "b": 7.363, "c": 10.489, "alpha": 97.71, "beta": 90.8, "gamma": 111.53}, "sites": [["Sr", "1a", 0, 0, 0], ["Sr", "2i", 0.087, 0.1628, 0.6634], ["Sr", "2i", 0.2887, 0.5845, 0.9095], ["Sr", "2i", 0.3593, 0.7116, 0.5433], ["Ir", "2i", 0.1695, 0.3376, 0.2801], ["Ir", "2i", 0.4698, 0.9328, 0.179], ["O", "1d", 0.5, 0, 0], ["O", "2i", 0.0072, 0.4964, 0.663], ["O", "2i", 0.1179, 0.2138, 0.4369], ["O", "2i", 0.1248, 0.7696, 0.1323], ["O", "2i", 0.1607, 0.8851, 0.7872], ["O", "2i", 0.1849, 0.397, 0.1108], ["O", "2i", 0.3755, 0.1695, 0.2162], ["O", "2i", 0.3975, 0.2619, 0.8739], ["O", "2i", 0.4524, 0.9084, 0.3546], ["O", "2i", 0.4909, 0.5245, 0.3465]], "relaxed_in": "r²SCAN", "starting_structure": "a guess, made by putting other elements into another crystal's structure, and relaxing or resizing it with learned potentials"}, "values": {"formation_energy_with_its_atom_put_in_its_element_eV": null, "element_as": null, "change_of_net_moment_muB": null}, "ground_state": {"method": "r²SCAN", "program": "dft", "energy_above_hull_meV_per_atom": 0, "magnetic_order": "antiferromagnetic"}, "notes_on_the_results": {"notes": ["Its energy isn't settled. Of the 75 atoms over 5.0 Å away, it moves 4 by more than the 0.5 Å that is allowed. The largest such move is O's 0.64 Å, so the supercell may be too small for it, or the crystal unstable. In a supercell of 120 atoms that repeats every 11.1 Å, the calculation gave 7.91 eV for the vacancy on Sr2, against fcc Sr (space group Fm-3m, ferromagnetic in r²SCAN, unlike the real metal; the moments lower that metal by about 8 meV per Sr atom). The vacancy is set against the supercell relaxed without it, which lies 0.04 eV under the undistorted crystal. The cell's net moment changed by 0.16 μB. A lone vacancy's energy in this crystal may be very different, so nothing here counts as a value. A learned potential (PET-OMat) gave DFT its first guess. 12 further starting structures for DFT, on three of the sites, had a new bond between two of the vacancy's anions. Those gave no clearly lower form.", "The remaining notes are on the crystal's structure and ground state.", "The crystal's relaxation began in space group C2/m with 30 atoms in the primitive cell, and didn't keep that symmetry.", "The ground state's band edges weren't searched for again with spin–orbit coupling, so its gap with that may be too wide.", "Without a U, the gap in r²SCAN of a compound with moments on an open d shell can be several times too narrow."]}, "run_times": {"this_property": ["The learned potential PET-OMat, relaxations of a supercell with a vacancy (119 atoms, 4 defect positions): 12 min on 16 vCPUs (AMD EPYC).", "r²SCAN relaxation in a fixed cell, 21 runs (8 k-points, spin-polarised): from 1.9 min (119 atoms, 6 steps) to 10 min (119 atoms, 11 steps) on 16 vCPUs, summing to 1.9 h.", "r²SCAN single point, 19 runs (spin-polarised): from 21 s (60 atoms, 16 k-points) to 6.6 min (119 atoms, 32 k-points) on 16 vCPUs, summing to 41 min.", "Together these used 45 vCPU-hours.", "Its runs, timed or not, include those on the perfect crystal, but not any shared ones behind its element's energy."]}}